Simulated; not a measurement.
{"formula": "PbAs2O6", "space_group": "P-31m", "property": "point defect", "of": {"defect": "Mo on As's site"}, "method": {"name": "DD-RSH-CAM supercell at one k-point, with the atoms held where r²SCAN left them after a search in PBEsol, and corrected for its size, with a higher spin's energy counted from its closed shell's by a second code", "program": "VASP 6.6.1, with our DFT code for the band gap and the permittivities, our DFT code for the energy of a higher spin against its closed shell, and pydefect 0.10.1 for the correction", "known_error": "Seventeen donors' levels were 0.19 eV from measured ones on average, but the six deeper than 0.1 eV were 0.4 off and the worst 1.7. None of those checks against measurement had a state whose energy was counted from its closed shell's by a second code, as one is here."}, "notes": ["Charges from +1 to −1 were calculated, in a supercell of 72 atoms whose images lie 9.8 Å apart. There, at one mean-value k-point, away from Γ, VASP relaxed eight defect structures with PBEsol, and then, with r²SCAN, the best at each charge that the defect held. A relaxation stops, often at its first step in the second functional, once it is predicted to gain under 4 meV more in the first or 8 meV in the second, and that gain is counted. One that runs out of steps may have up to 50 meV left. The size correction (after Kumagai and Oba) uses a static permittivity of 15 to 26 by axis.", "Where Mo has a partly filled d or f shell, its levels are less sure, since its structures and spins come from semilocal functionals, and a hybrid too can misplace such a shell.", "In our tests on nine oxides of Zn, Cd or main-group metals, DD-RSH-CAM's gap was always wider than the measured one, by 0.7 eV on average. So this gap may be too wide, and levels may lie nearer one edge or both than is given.", "The remaining notes are on the crystal's structure and ground state.", "The gap in r²SCAN is typically 20 to 30% too narrow, by our tests.", "With spin–orbit coupling a gap in r²SCAN is usually too narrow, so it needn't be nearer the real one than the gap without."], "values": {"host_band_gap_eV": 4.96, "stable_charges": [1, 0, -1], "transition_levels": [{"charges": "+1/0", "above_valence_band_eV": 1.68, "below_conduction_band_eV": 3.27}, {"charges": "0/-1", "above_valence_band_eV": 3.06, "below_conduction_band_eV": 1.89}]}, "structure": {"cell": {"a": 4.889, "c": 5.528}, "sites": [["Pb", "1a", 0, 0, 0], ["As", "2d", "1/3", "2/3", 0.5], ["O", "6k", 0.3841, 0, 0.3127]], "relaxed_in": "r²SCAN", "starting_structure": "a calculated one from the Materials Project"}, "ground_state": {"method": "r²SCAN", "program": "our DFT code", "energy_above_hull_meV_per_atom": 0, "magnetic_order": "none"}, "notes_on_the_results": {"notes": ["VASP then ran DD-RSH-CAM on three of the defect's structures and on the perfect cell, with the atoms held. Those are the states that were stable in r²SCAN or might become so, with any other spin that lay lowest in PBEsol but that neither of the two could hold, and the hybrid hasn't tested any other charge. The valence-band top is the perfect cell's highest level, moved by r²SCAN's step from its k-point to the true top, and the gap of 5.0 eV is DD-RSH-CAM's by our DFT code. These values leave out spin–orbit coupling, which narrows the ground state's gap by 0.17 eV. DD-RSH-CAM's share of exact exchange falls from 100% at short range to 24% at long range, which is the inverse of the crystal's electronic permittivity, and is half way between at 0.3 Å.", "As the Fermi level rises through the gap, the defect's charge goes from +1 to 0, then −1. (+1/0) lies 1.68 eV above the valence-band top and 3.27 eV below the conduction-band bottom. (0/−1) lies 3.06 eV above the valence-band top and 1.89 eV below the conduction-band bottom.", "At a charge of +1, it has 6 O at 1.92 Å, where As had 6 O at 1.84 Å. At a charge of 0, with one unpaired electron and 88% of the atoms' spin on one Mo, it has 6 O at 1.96 Å, where As had 6 O at 1.84 Å. At a charge of −1, with two unpaired electrons and 80% of the atoms' spin on one Mo, it has 6 O at 1.93 to 2.04 Å, where As had 6 O at 1.84 Å.", "Where a closed shell's last filled and first empty orbitals lay close in energy and were at least partly localised, our DFT code relaxed it in r²SCAN both without spin and as a triplet. For the charge of −1, where they lay 0.86 eV apart, the triplet was then relaxed in VASP too, and there it lies 0.37 eV lower than the closed shell, and so takes its place. Our DFT code then ran DD-RSH-CAM on both spins, each held at its own structure in r²SCAN. The higher spin's energy is VASP's for the closed shell plus our DFT code's difference, and its atoms' spins are our DFT code's, by Hirshfeld's partition. In DD-RSH-CAM the triplet at −1 is 0.96 eV lower than the closed shell, and takes its place. No state with opposed spins and no net moment was sought.", "Each charge's spin was chosen at a k-point that splits degenerate levels, and in PBEsol unless another came close there or a triplet was run as above, so a higher one may be the true one. Only the nearest neighbours are listed, so longer bonds may be left out."]}, "run_times": {"this_property": ["Our DFT code, r²SCAN DFPT permittivity and Born charges with their ground state (9 atoms, 81 k-points, further k-points of its own for the field's response): 19 s on 4 vCPUs (AMD EPYC).", "Our DFT code, RPA@r²SCAN dielectric matrix at one q-point with its ground state (9 atoms, 2×2×2 k-mesh, 1,027 empty bands, 150 eV screening cutoff): 12 s on 16 vCPUs (Intel Xeon).", "Our DFT code, DD-RSH-CAM single point (9 atoms, 4×4×4 k-mesh): 21 s on 16 vCPUs (Intel Xeon).", "Our DFT code, DD-RSH-CAM's screened stand-in single point with band energies (9 atoms, 4×4×4 k-mesh, bands at 1 k-point): 21 s on 16 vCPUs (Intel Xeon).", "Our DFT code, r²SCAN single point (9 atoms, 81 k-points): 6 s on 4 vCPUs (Intel Xeon).", "Our DFT code, HSE06 single point with band energies (9 atoms, 4×4×4 k-mesh, bands at 1 k-point): 9 s on 16 vCPUs (Intel Xeon).", "Our DFT code, r²SCAN single point with band energies (9 atoms, 6×6×6 k-mesh, bands at 4 k-points): 6 s on 4 vCPUs (Intel Xeon).", "Our DFT code, r²SCAN DFPT Γ-point phonons, permittivity and Born charges with their ground state (9 atoms, 81 k-points, further k-points of its own for the field's response): 8 s on 16 vCPUs (AMD EPYC).", "pydefect, finite-size charge corrections, 13 runs: 2 to 4 s each on 4 vCPUs, summing to 41 s.", "Our DFT code, r²SCAN relaxation of a supercell's atoms, to compare its spins, 2 runs (72 atoms, 1 k-point): 2.5 min (5 steps) and 8.7 min (spin-polarised, 8 steps) on 4 vCPUs (Intel Xeon).", "Our DFT code, DD-RSH-CAM single point of a supercell, to compare its spins, 2 runs (72 atoms, 1 k-point): 3.7 min and 5.7 min (spin-polarised) on 4 vCPUs (Intel Xeon).", "Its runs, timed or not, include those on the perfect crystal, and the semilocal search for the defect's structures."]}}